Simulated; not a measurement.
{"step": "Ta(NH2)Cl3* → Ta(NH)Cl3* + H*", "face": "ε-TaN(10-11)", "about": "Part of a network of reactions for the thermal atomic layer deposition of TaN on itself. The slab was cut from the crystal at rev-vdW-DF2's lattice (a = 5.210, c = 2.913 Å), and is 9.2 Å thick, with its lowest 58% of atoms held and N outermost. In rev-vdW-DF2 it had the lowest surface energy of 12 endings with the film's own formula, of 4 low-index faces that aren't polar, each in its smallest cell. In rev-vdW-DF2's tests of this slab with Cl, CO and an adatom, a finer k-mesh than the energies' moved an energy of adsorption by up to 0.02 eV (0.7%), a wider cell (where the site was the same) by 0.006 eV (0.3%), and more held layers by 0.03 eV (1.1%), where the percentages are of those energies' mean size. Vibrations are taken on a rigid slab, so by the reduced mass the stretch of a bond to one of its N, other than H's, can be a quarter or more too low. The film is taken to be this form of the crystal, though it may grow in another, or be amorphous.", "method": "Plane-wave PAW DFT in our DFT code. rev-vdW-DF2 made the structures and vibrations, from starts that learned potentials proposed, and r²SCAN+rVV10, optB88-vdW and RPBE are single points on those structures. optB88-vdW is close kin to rev-vdW-DF2, so their agreement shows little, and RPBE has no dispersion, so it binds large fragments too weakly. A star marks what is adsorbed. Each fragment is alone in its cell on a clean face, where a film that grows is crowded and rough. Energies are electronic, with no zero-point energy unless they say so. The slab is Ta48N48, with its lowest 56 atoms held, in a cell of 1.12 nm² by 25 Å, with a dipole correction. Its k-mesh is 2×2 shifted for structures and 3×3 shifted for energies, which are extrapolated from a Gaussian smearing of 0.2 eV. Each energy had a search for lower electronic states. rev-vdW-DF2's also tested for a magnet, and the other methods have spin only where it found one. Wavenumbers are with the slab held still, so by the reduced mass the stretch of a bond to one of its atoms is too low, by up to about half where that atom is much the lighter. Reactants and products are each at their lowest found, and apart, from runs that aren't among those timed here. Atoms count as bonded within 1.22 times the sum of their covalent radii plus 0.1 Å, and hollows of different stacking aren't told apart.", "search": "The learned potential PET-MAD began 18 scans and 40 guesses with the bonds half made, and refined the lowest, which it also tried at 24 other places. Another learned potential climbed from 32 copies of the lowest tops. DFT tried 4 of the lowest paths, and a lower one may exist. Moves between sites and conformers are taken to be faster than the step. One calculator jumped between all these structures, which is the likely cause of any warning on its trajectory's energy.", "known_errors": ["Against 15 barriers of small molecules on Ru, Rh, Ir and NiAl, derived from measurements (three are those of functionals that match molecular beams, one of them RPBE), the mean absolute error was 0.41 eV (46% of the mean size) in rev-vdW-DF2, 0.50 (55%) in r²SCAN+rVV10, 0.35 (39%) in optB88-vdW and 0.16 (18%) in RPBE. On average rev-vdW-DF2 put the 7 from the gas 0.56 eV (77%) too low, the 5 splittings on the surface 0.29 eV (31%) too low and the 3 recombinations 0.28 eV (22%) too high. In rev-vdW-DF2, 29 differences between them of over 0.2 eV (0.87 on average) were 58% off, and 86% had the right sign. So rev-vdW-DF2 missed our pass mark (0.2 eV and 25%, with differences under 50% off and 85% right in sign). RPBE met it. Trends between faces are barely tested. No measured case had a halogen, a precursor or a large ligand, or was on Mo or a silicide.", "In all 26 whole reactions that were checked against tabulated enthalpies (of metal halides, carbonyls and RuO₄), all four methods put the way from the gaseous precursor to the film too far uphill, by a mean 1.6 to 1.9 eV a molecule (47% to 57% of the mean size). Their spread doesn't show this error, and how it's shared among the steps is unknown.", "A random 162 steps were searched again on PET-MAD alone, about three times as hard and from another seed. In rev-vdW-DF2 its top was over 0.1 eV lower (about 14% of a typical barrier) in 24, and that much higher in 11. Only 10 of the lower ones were converged saddles that lead to the products, and those were at most 0.5 eV lower.", "As a test of the program alone, VASP made r²SCAN+rVV10 single points on the same structures for 1099 steps of smaller fragments without spin. Its barriers differed from our DFT code's by a mean 0.004 eV (0.6% of their mean size), and by at most 0.03."], "outcome": "The top is a saddle that was converged on DFT's forces, with a negative curvature along its mode. DFT relaxations from its two sides gave the structures before and after it. Those could stop at 0.05 eV/Å, so either may be a shelf and no true minimum. The saddle's mode hardly changes the reacting N–H distance, so it's mainly another motion, such as a turn, a slide or an approach to the slab.", "top_above_the_reactants_eV": {"rev-vdW-DF2": 0.87, "r²SCAN+rVV10": 0.97, "optB88-vdW": 0.92, "RPBE": 0.97, "range": "0.10 eV, 11% of their mean size (0.10 eV without RPBE)"}, "reaction_energy_eV": {"rev-vdW-DF2": -1.05, "r²SCAN+rVV10": -1.12, "optB88-vdW": -1.11, "RPBE": -1.23, "range": "0.18 eV, 16% of their mean size (0.07 eV without RPBE)", "signs": "agree"}, "rates": {"about": "By transition-state theory, at kT/h over the highest in free energy of the top and the two sides, with no tunnelling, diffusion or count of equivalent paths. Where two fragments meet, a constant is per site, and is to be multiplied by both coverages. The adsorbate's atoms vibrate harmonically on a rigid slab, with imaginary modes and those under 50 cm⁻¹ raised to that, which understates the entropy of what is loosely bound.", "°C": [200, 300, 400], "forward": {"rev-vdW-DF2_zero_point_change_to_the_top_eV": -0.07, "rev-vdW-DF2_prefactor_over_the_top_at_300_°C_per_s": "4.4e+12", "log10_rate_constant_per_s": {"rev-vdW-DF2": [4.1, 5.6, 6.7], "r²SCAN+rVV10": [3.1, 4.8, 6.0], "optB88-vdW": [3.7, 5.2, 6.4], "RPBE": [3.1, 4.8, 6.0], "range": [1.0, 0.8, 0.7], "range_without_RPBE": [1.0, 0.8, 0.7]}}, "backward": {"rev-vdW-DF2_zero_point_change_to_the_top_eV": 0.03, "rev-vdW-DF2_prefactor_over_the_top_at_300_°C_per_s": "1.2e+13", "log10_rate_constant_per_s": {"rev-vdW-DF2": [-7.8, -4.1, -1.5], "r²SCAN+rVV10": [-9.6, -5.6, -2.8], "optB88-vdW": [-8.9, -5.0, -2.3], "RPBE": [-10.8, -6.5, -3.6], "range": [3.0, 2.4, 2.1], "range_without_RPBE": [1.8, 1.5, 1.3]}}}, "in_rev-vdW-DF2": {"apart": {"Ta(NH2)Cl3*": "Ta to 2 N and 4 Ta; Cl to 2 Ta; Cl to 1 Ta; N to 1 Ta", "Ta(NH)Cl3*": "Ta to 1 N and 4 Ta; Cl to 1 Ta; N to 2 Ta", "H*": "H to 2 Ta"}, "along_the_path": {"before": {"eV_against_the_top_on_the_structures_mesh": -0.34, "parting_N5–H6_Å": 1.02, "bonded": "Ta to 2 N and 3 Ta; Cl to 2 Ta; Cl to 1 Ta; N to 1 Ta"}, "top": {"eV_against_the_top_on_the_structures_mesh": 0.0, "parting_N5–H6_Å": 1.06, "bonded": "Ta to 2 N and 4 Ta; Cl to 2 Ta; Cl to 1 Ta; N to 1 Ta"}, "after": {"eV_against_the_top_on_the_structures_mesh": -1.96, "parting_N5–H6_Å": 2.37, "bonded": "Ta to 2 N and 4 Ta; Cl to 2 Ta; Cl to 1 Ta; N to 2 Ta; H to 2 Ta"}}, "at_the_top": {"bonds_to_the_slab_Å": {"Ta1–N(s)": [2.02, 2.21], "Ta1–Ta(s)": [2.94, 2.98, 3.03, 3.6], "Cl2–Ta(s)": [2.52, 2.78], "Cl3–Ta(s)": [2.71], "N5–Ta(s)": [2.31]}, "own_bonds_Å": {"Ta1–Cl2": 2.89, "Ta1–Cl3": 2.5, "Ta1–Cl4": 2.36, "Ta1–N5": 2.1, "N5–H6": 1.06, "N5–H7": 1.03}, "bader_charge_e": -0.55, "bader_charges_e": {"Ta1": 1.96, "Cl2": -0.66, "Cl3": -0.63, "Cl4": -0.6, "N5": -1.28, "H6": 0.27, "H7": 0.39}, "work_function_eV": {"clean": 4.28, "with_it": 4.74}, "d_band_centre_of_the_bonded_atoms_when_clean_eV": 0.92, "largest_move_of_a_slab_atom_Å": 0.14, "wavenumbers_cm-1": "113i 55 69 69 111 121 132 146 156 177 237 256 306 337 499 573 709 832 1495 2661 3257", "structure_Å": "Ta1 0.00 0.00 1.13; Cl2 -2.58 1.31 1.22; Cl3 0.71 2.31 1.77; Cl4 -0.39 -0.54 3.39; N5 1.34 -1.62 1.10; H6 2.37 -1.61 0.82; H7 1.34 -2.16 1.98; Ta(s) -1.73 0.41 -1.27; Ta(s) 0.25 -2.32 -0.82; Ta(s) 0.24 3.03 -0.80; N(s) 0.31 0.97 -0.83; Ta(s) 2.42 0.36 -0.51; N(s) -1.28 -1.20 0.13; Ta(s) -2.98 3.08 -0.52"}}, "notes": ["Past the top further bonds part, to give Ta(NH)Cl2* + Cl* + H*, so the path doesn't end at the equation's products, and any backward rate follows only from detailed balance."], "run_times": ["a search for a fragment's poses with the learned potential PET-MAD (103 atoms): 636 s on 16 vCPUs (Intel Xeon).", "a search for a step's saddles with the learned potential PET-MAD (103 atoms): 858 s on 16 vCPUs (AMD EPYC).", "rev-vdW-DF2 search for a saddle and its ends in our DFT code, with the learned potential PET-MAD choosing the steps, 2 runs (103 atoms): 879 to 2,278 s each on 16 vCPUs (AMD EPYC, Intel Xeon).", "rev-vdW-DF2 relaxation of a slab in our DFT code (96 atoms): 72 s on 16 vCPUs (AMD EPYC).", "rev-vdW-DF2 single point on a slab in our DFT code, with a search for lower electronic states, 3 runs (96 to 103 atoms): 51 to 1,028 s each on 16 vCPUs (AMD EPYC, Intel Xeon).", "r²SCAN+rVV10 single point on a slab in our DFT code, with a search for lower electronic states, 2 runs (96 to 103 atoms): 514 to 1,314 s each on 16 vCPUs (Intel Xeon).", "optB88-vdW single point on a slab in our DFT code, with a search for lower electronic states, 2 runs (96 to 103 atoms): 78 to 116 s each on 16 vCPUs (AMD EPYC).", "RPBE single point on a slab in our DFT code, with a search for lower electronic states, 2 runs (96 to 103 atoms): 87 to 153 s each on 16 vCPUs (AMD EPYC, Intel Xeon).", "searches for saddles and their ends with a learned potential, and not DFT (103 atoms): 38 s on one shared H100.", "rev-vdW-DF2 force constants of an adsorbate by finite differences in our DFT code, 2 runs (103 atoms): 554 to 761 s each on 16 vCPUs (AMD EPYC, Intel Xeon)."]}